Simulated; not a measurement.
{"film": "amorphous In–Ga–Zn oxide (In:Ga:Zn = 2:3:1)", "defect": "one added H", "series": "Added H atoms in amorphous In–Ga–Zn oxide (In:Ga:Zn = 2:3:1), from site to site", "method": "Plane-wave PAW DFT in our DFT code, at the one k-point (¼, ¼, ¼) and at the film's own fixed lattice. r²SCAN found the structures, with the middle of a smooth cutoff at 330 eV in the searches and then at 540 eV. HSE06, DD-PBE0 and HISS are single points at those structures, at 510 eV. DD-PBE0 has 1/ε∞ = 0.282 of exact exchange, by the film's calculated ε∞, and HISS is a double range-separated hybrid. An even number of electrons was relaxed without spin, and then tested for a lower magnetic state in r²SCAN, but in the hybrids only at saddles with a narrow gap. \"HSE06, relaxed\" is no single point, but has each structure converged again in HSE06. At each charge DFT relaxed starting structures about the site, and for a full shell that stayed there a learned potential proposed more. The lowest form at the site was taken, which needn't be the lowest in the cell. Where hops were searched, it then settled, step by step, into any lower minimum that it reaches with its electrons kept, either over less than 0.2 eV or, if that minimum is no hop away, by a way no higher than its lowest hop. Values are for the settled form unless they say otherwise. H was searched throughout one sphere, of radius 3.5 Å about an O, so its forms lie at different places. At +1 it's a hydroxyl. At −1 it was searched as H⁻ on metal, and separately as a hydroxyl beside two electrons that metals trap within 4.2 Å of the H, and a level takes the lower of those in each method unless it says otherwise. That second search mostly began by drawing two metals together as the O between them made way. It had no learned potential, hops or settling, so how fast its form arises is unknown, and charge 0 wasn't started from it. A formation energy has the Fermi level at the conduction edge, counts O from ½O₂ and H from ½H₂ at rest, and has Kumagai and Oba's correction for a charge's images. A level (q/q′) is the Fermi level at which those charges tie. Levels are counted from the same method's conduction edge in the perfect cell, with its atoms at rest, so a negative one is in the gap and a positive one in the band. That edge is at Γ, from a 2×2×2 mesh. Electrons that spread over more than a quarter of the atoms are the band's, and give no value. Atoms' shares and charges, lengths and harmonic wavenumbers are r²SCAN's. A free energy adds the ideal gas and three modes for each atom that comes or goes, and no other change in the film's vibrations or edges. To see whether the glass itself had relaxed, each full shell's form was undone, with any missing O put back in the best of up to 25 holes. A form one hop away wasn't, and may include such a gain. It's the end of one of the lowest few hops, and others may end lower. In, Ga and Zn count as bonded to O within 2.65, 2.35 and 2.5 Å, and to H within 2.45, 2.2 and 2.25. A bond to O is broken or made if it passes that by 0.15 Å on both sides. Coordinates are in Å from the O, the vacant site, the H or the middle of two H.", "film's_making": "The film is modelled by 8 cubic, periodic and stoichiometric cells of 174 atoms, with no surface and no hydrogen of their own. A learned potential cooled each from a melt, at 10 K/ps from 1,900 to 700 K, at no pressure. r²SCAN relaxed the cells to zero pressure, though a cube keeps a shear stress of about 1 GPa, and aged them: it put a vacancy (neutral, and +2) or a proton at each O, or a hydride beside each metal atom, relaxed, undid that and relaxed again, and kept any form that was over 0.04 eV lower with no O–O or metal–metal bond. A wider search can still find lower ones. A sputtered or ALD film isn't made so, and its structure may differ.", "known_errors": "At 34 sites r²SCAN's search was repeated with twice the effort and another seed. Of their 60 forms, 49 kept their energy within 0.05 eV. Seven came out lower, by up to 0.4 eV (about 30% of r²SCAN's gap), and four higher, by up to 0.75. Forms in five compositions were relaxed again in cells eight times as large, in r²SCAN at the lower cutoff and with no new search. Some bare vacancies then gave their electrons to the band, and fell by 0.4 to 1.5 eV (30% of r²SCAN's gap or more), so the small cell can hold forms that a film wouldn't. They were all three neutral ones whose filled level lay within 0.3 eV of the conduction edge, three of 13 from there to 0.7, and seven of nine at +1 within 0.6, but none of 13 deeper forms. With electrons kept at the defect, 39 levels moved by 0.05 eV (root mean square; 4% of that gap), and 81 formation energies by 0.06, but 20 others, in which more than five atoms move over 0.5 Å, by 0.18 (15%). At the same structures, 16 r²SCAN levels differed in VASP by 0.04 eV, and 40 formation energies by 0.07 (root mean squares; 3 and 5% of the gap). From each method's conduction edge, 29 levels lay on average 0.57 eV higher in r²SCAN than in the RPA with G₀W₀'s edge, and 0.40 higher in HSE06 (19 and 14% of G₀W₀'s gap). DD-PBE0's and HISS's differed from the RPA's by 2 and 5% of it (root mean squares), though their gaps are 17% wider. Those tests were made before the hydroxyl was searched at −1. With about twice the starts its energy stayed within 0.05 eV at 17 of 24 sites, fell at six, by up to 0.3 eV (about 25% of r²SCAN's gap), and rose at one, by 0.4. A site then also starts from the whole cell's other minima, which lowered about one in eight, by a median of 0.3 eV and up to 1.2. Others may be missed by as much. In cells eight times as large, 20 forms with two electrons trapped beside one H were relaxed again too. Five of the nine whose filled level lay over r²SCAN's conduction edge or within 0.3 eV of it gave them to the band, but none of 11 deeper ones. With their electrons kept, their levels moved by 0.05 eV (root mean square; 3% of r²SCAN's gap). With the hydroxyl, 13 r²SCAN levels differed in VASP by 0.02 eV (2% of the gap), and 11 lay on average 0.57 eV over the RPA's, HSE06's 0.36 over, DD-PBE0's 0.04 under and HISS's 0.06 over (19, 12, 1 and 2% of G₀W₀'s gap). The correction for images puts its whole charge at the H, which by a model of two point charges lowers its level by about 0.02 eV.", "lab_check": "We found no measured thermodynamic level or formation energy of this defect in an amorphous film, so those and their trends with composition are unchecked. r²SCAN and HSE06 make H a shallow donor in crystalline ZnO, In₂O₃ and β-Ga₂O₃, as H or muonium is observed to be, while DD-PBE0 and HISS put its (+1/−1) level 0.3 eV under β-Ga₂O₃'s conduction edge. In dense amorphous InGaZnO₄ each method makes the lowest H⁺ stabler than the lowest H⁻ up to the conduction edge, in all eight cells, and in HSE06 no neutral atom was stable at any of 58 sites, as measured carriers and muons imply. A hydroxyl beside two trapped electrons, which was searched after that check, is stabler than the cell's lowest H⁺ at the edge in one of them in DD-PBE0 and HISS, and in none in r²SCAN or HSE06. With no bar set, H⁻'s filled level there (at the 50 or so sites where it stood out from the valence band) was on average 27% shallower in HSE06 than a measured state that grows with H but may be OH's, and 3 to 6% deeper in HISS and DD-PBE0. Five of hydrogen's harmonic wavenumbers in crystalline ZnO and In₂O₃ were 5.3% from measured ones in r²SCAN (root mean square, with the stretches' anharmonicity taken out), which just misses our bar of 5%. HSE06's gap of amorphous InGaZnO₄ is 21% under measured ones, and DD-PBE0's and HISS's are 8 to 9% over.", "cell": {"atoms": "In24 Ga36 Zn12 O102", "side_Å": 13.04, "film's_density_g/cm³": 5.81}, "site": "cell 4, site 146, an O that was chosen at random, apart from its cell's others", "cell's_gap_eV": {"r²SCAN": 1.7, "HSE06": 2.83, "DD-PBE0": 3.84, "HISS": 3.78, "HSE06, relaxed": 2.9}, "calculated_static_permittivity_in_the_correction": 12.9, "charges": [{"charge": "+1", "starting_structures": "61, of which 14 went to another place or bonding", "hydrogen_is": "a hydroxyl", "hydrogen": [{"nearest_O_Å": 0.978, "next_O_Å": 1.96, "between_those_O_Å": 2.9, "nearest_O's_metals": "Ga at 2.03 Å (5 O), Ga at 2.05 Å (6 O), Ga at 2.28 Å (6 O)", "Bader_charge_e": 0.59}], "from_the_chosen_site_Å": 2.79, "film's_change": {"furthest_move": "O by 0.24 Å"}, "atoms_within_3.5_Å_xyz": "H 0.00 0.00 0.00; O -0.44 -0.37 -0.79; O 1.36 0.43 1.34; Ga 0.35 0.89 -2.18; Ga -1.25 -2.17 -0.24; O -1.36 -1.39 1.63; O 1.72 1.52 -1.10; In 0.67 -1.32 2.20; O 0.59 -2.74 0.47; Ga -2.53 0.42 -1.27; O -1.34 1.80 -1.83; O -2.58 1.38 0.36; Ga 2.94 0.49 0.26; In -1.09 2.89 0.35; O 2.91 -1.02 -0.97; O -2.99 -1.35 -0.66; In -2.71 0.16 2.03; O 0.75 -0.58 -3.34; Ga 2.22 -2.67 -0.43", "H's_wavenumbers_cm⁻¹": [3477, 1119, 728], "formation_energy_eV": {"r²SCAN": -0.84, "HSE06": -0.66, "DD-PBE0": -0.25, "HISS": -0.36, "HSE06, relaxed": -0.61}, "of_which_the_images'_correction_in_r²SCAN_eV": 0.11}, {"charge": "0", "searched_without": "any start from the hydroxyl beside trapped electrons, which with one electron may be a form too, and the lowest", "starting_structures": "2, of which 1 trapped their charge elsewhere in the film and 1 gave electrons to the conduction band", "no_form": "r²SCAN found none here, and the hybrids weren't tried."}, {"charge": "−1", "searched_as": "H⁻ on metal", "starting_structures": "45, of which 7 went to another place or bonding and 8 gave electrons to the conduction band", "hydrogen_is": "H on metal", "hydrogen": [{"nearest_O_Å": 2.55, "its_metals": "Ga at 1.53 Å (3 O)", "Bader_charge_e": -0.36}], "from_the_chosen_site_Å": 2.53, "film's_change": {"furthest_move": "O by 1.07 Å", "move_over_0.5_Å": "6 O and 2 Ga", "bonds_broken": "2 In–O and 3 Ga–O", "bonds_made": "3 In–O"}, "atoms_within_3.5_Å_xyz": "H 0.00 0.00 0.00; Ga 0.31 -1.08 1.03; Ga 1.99 1.10 -0.78; O -1.27 1.02 -1.97; O 2.17 0.91 1.03; O 1.97 -0.49 -1.70; O -1.25 -1.21 2.10; O -2.45 1.11 0.58; Ga -1.53 2.31 -0.61; O 0.77 -2.75 0.26; O -2.47 -1.50 -0.45; O 1.05 2.57 -1.22; Ga -2.48 -0.37 -1.85; O 1.34 -1.12 2.60; O -0.07 -2.09 -2.54; Ga -3.00 -0.59 1.25", "H's_wavenumbers_cm⁻¹": [2031, 798, 606], "highest_filled_Kohn–Sham_level_with_over_8%_on_H,_where_near_or_over_the_valence_edge_eV": {"HISS": -3.54, "HSE06, relaxed": -2.71}, "formation_energy_eV": {"r²SCAN": 1.02, "HSE06": 0.8, "DD-PBE0": 0.32, "HISS": 0.15, "HSE06, relaxed": 0.74}, "of_which_the_images'_correction_in_r²SCAN_eV": 0.1}, {"charge": "−1", "searched_as": "a hydroxyl beside two trapped electrons", "starting_structures": "101, of which 39 gave electrons to the conduction band, 19 went to another place or bonding and 4 trapped their charge elsewhere in the film", "hydrogen_is": "a hydroxyl", "hydrogen": [{"nearest_O_Å": 0.969, "next_O_Å": 2.46, "between_those_O_Å": 2.79, "nearest_O's_metals": "Ga at 2.02 Å (5 O), Ga at 2.04 Å (6 O), Ga at 2.23 Å (5 O)", "Bader_charge_e": 0.55}], "trapped_electrons": {"of_the_highest_filled_level": "In with 4 O has 23% (and gains 0.77 e), In with 4 O has 9% (and gains 0.24 e)", "closest_of_those_metals": "In–In at 2.92 Å, against 3.62 in the perfect film"}, "from_the_chosen_site_Å": 2.69, "film's_change": {"furthest_move": "O by 1.14 Å", "move_over_0.5_Å": "6 O, 1 In and 2 Ga", "bonds_broken": "3 In–O and 3 Ga–O", "bonds_made": "3 In–O and 1 Zn–O"}, "atoms_within_3.5_Å_xyz": "H 0.00 0.00 0.00; O -0.34 -0.36 -0.83; Ga 0.40 0.97 -2.16; O 1.34 1.86 -0.88; O -2.09 1.30 0.48; Ga -1.13 -2.20 -0.44; In 0.57 -0.91 2.34; O 2.02 0.52 1.70; Ga -2.34 0.54 -1.22; O 0.76 -2.55 0.46; In -0.60 2.85 0.30; O -1.28 1.92 -1.93; O -2.02 -1.91 1.31; In -2.19 0.03 2.17; O -2.82 -1.29 -1.00; O 3.19 -0.76 -0.82; Ga 2.43 -2.42 -0.33; O 0.95 -0.44 -3.29", "H's_wavenumbers_cm⁻¹": [3631, 975, 532], "trapped_electrons'_Kohn–Sham_level_eV": {"r²SCAN": -0.13, "HSE06": -0.66, "DD-PBE0": -1.52, "HISS": -1.08, "HSE06, relaxed": -0.87}, "formation_energy_eV": {"r²SCAN": 0.83, "HSE06": 0.56, "DD-PBE0": 0.14, "HISS": 0.25, "HSE06, relaxed": 0.52}, "of_which_the_images'_correction_in_r²SCAN_eV": 0.11, "relaxed_at_+1,_in_r²SCAN_at_the_lower_cutoff": {"over_the_form_given_at_+1_eV": 0.11, "film's_furthest_atom_from_its_first_place_Å": 0.75}}], "level_(+1/−1)_from_the_conduction_edge_eV": {"r²SCAN": 0.83, "HSE06": 0.61, "DD-PBE0": 0.2, "HISS": 0.25, "HSE06, relaxed": 0.56}, "that_level_with_each_form_at_−1_eV": {"searched as H⁻ on metal": {"r²SCAN": 0.93, "HSE06": 0.73, "DD-PBE0": 0.28, "HISS": 0.25, "HSE06, relaxed": 0.68}, "searched as a hydroxyl beside two trapped electrons": {"r²SCAN": 0.83, "HSE06": 0.61, "DD-PBE0": 0.2, "HISS": 0.3, "HSE06, relaxed": 0.56}}, "stable_charge_at_the_conduction_edge,_before_any_hop": {"r²SCAN": "+1", "HSE06": "+1", "DD-PBE0": "+1", "HISS": "+1", "HSE06, relaxed": "+1"}, "those_methods_agree_on_it": true, "notes": ["In the first form at −1, the film doesn't go back once the defect is undone, but in r²SCAN stays 0.07 eV over where it began.", "In the second form at −1, in r²SCAN, the highest filled level lies over the conduction edge or within 0.3 eV of it, so in a larger cell the band may take its electrons."], "note_on_the_runs": "A run of rough relaxations has up to four, with the time of all and the steps of the longest.", "run_times": ["rough r²SCAN relaxations of a search, in our DFT code, 28 runs (175 atoms): 97 to 540 s each on 8 vCPUs (AMD EPYC, Intel Xeon).", "relaxations with a learned potential, and not DFT, 2 runs (175 atoms): 4 to 7 s each on one shared H100.", "rough r²SCAN relaxations of a search, in our DFT code, 33 runs (174 to 175 atoms): 78 to 1,824 s each on 4 vCPUs (AMD EPYC, Intel Xeon).", "r²SCAN relaxation and single point, in our DFT code, 5 runs (174 to 175 atoms): 231 to 778 s each on 8 vCPUs (AMD EPYC, Intel Xeon).", "single points in HSE06, DD-PBE0, HISS, with the search for lower states, in our DFT code, 3 runs (175 atoms): 43 to 61 s each on one H100.", "HSE06 relaxation and single point, in our DFT code, 3 runs (175 atoms): 27 to 30 s each on one H100.", "r²SCAN force constants by finite differences, in our DFT code, 3 runs (175 atoms): 248 to 559 s each on 8 vCPUs (AMD EPYC, Intel Xeon).", "the molecule H₂ in each method, in our DFT code (2 atoms): 59 s on one H200.", "rough r²SCAN relaxations of a search, in our DFT code (174 atoms): 9 s on one H200.", "r²SCAN relaxation and single point, in our DFT code (174 atoms): 19 s on one H200.", "single points in HSE06, DD-PBE0, HISS, with the search for lower states, in our DFT code (174 atoms): 41 s on one H200.", "HSE06 relaxation and single point, in our DFT code (174 atoms): 30 s on one H200.", "single points in r²SCAN, HSE06, DD-PBE0, HISS, with the search for lower states, in our DFT code (174 atoms): 136 s on one H200.", "single points in HSE06, with the search for lower states, in our DFT code (174 atoms): 39 s on one H200."]}